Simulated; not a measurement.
{"formula": "WMoTe2Se2", "space_group": "P3m1", "property": "effective masses", "method": {"name": "r²SCAN+rVV10 without spin–orbit coupling or phonons, as the bare bands' conductivity masses, averaged over each edge's carriers at 300 K", "program": "The DFT code and BoltzTraP2 26.3.1"}, "notes": ["A carrier's mass is the harmonic mean over directions.", "The distance to the next band is the least at one k-point, among the states within 0.1 eV of the edge.", "Spin–orbit coupling on its heavy atoms can change the masses markedly.", "Values are capped at 50 mₑ. A heavier mass is only rough, and the interpolation's noise can make it far too light.", "The remaining notes are on the crystal's structure and ground state.", "The ground state's two gaps alone don't show whether spin–orbit coupling has inverted the bands.", "With spin–orbit coupling a gap in r²SCAN+rVV10 is usually too narrow, unless the bands are inverted, so it needn't be nearer the real one than the gap without."], "caution": "Some of these results are doubtful; see the notes after them.", "structure": {"cell": {"a": 3.415, "c": 27.351}, "sites": [["W", "1a", 0, 0, 0], ["W", "1b", "1/3", "2/3", 0.2505], ["Mo", "1a", 0, 0, 0.5], ["Mo", "1b", "1/3", "2/3", 0.7495], ["Te", "1a", 0, 0, 0.1829], ["Te", "1a", 0, 0, 0.3181], ["Te", "1a", 0, 0, 0.6821], ["Te", "1a", 0, 0, 0.8169], ["Se", "1b", "1/3", "2/3", 0.0595], ["Se", "1b", "1/3", "2/3", 0.4407], ["Se", "1b", "1/3", "2/3", 0.5593], ["Se", "1b", "1/3", "2/3", 0.9405]], "relaxed_in": "r²SCAN+rVV10", "starting_structure": "a calculated one from the Alexandria database"}, "values": {"electron_mass_mₑ": 0.71, "electron_masses_by_direction_mₑ": {"in the ab plane": 0.47, "along c": "over 50"}, "electron_density_of_states_mass_mₑ": 1.3, "effective_density_of_conduction_states_at_300_K_per_cm3": 3.6e+19, "conduction_bottom_at": "K", "distance_to_the_next_conduction_band_eV": 0.21, "hole_mass_mₑ": 0.83, "hole_masses_by_direction_mₑ": {"in the ab plane": 0.56, "along c": "over 50"}, "hole_density_of_states_mass_mₑ": 1.3, "effective_density_of_valence_states_at_300_K_per_cm3": 3.9e+19, "valence_top_at": "K", "distance_to_the_next_valence_band_eV": 0.1}, "ground_state": {"method": "r²SCAN+rVV10", "program": "dft", "energy_above_hull_meV_per_atom": 53, "magnetic_order": "none"}, "notes_on_the_results": {"notes": ["Electrons, whose edge lies at K: 0.47 mₑ in the ab plane and over 100000 along c, with a harmonic mean of 0.71. Their density-of-states mass, with all bands and valleys, is 1.26 mₑ. At the edge's own wavevector, the next band lies 0.21 eV higher. Among the states within 0.1 eV of the edge, that vertical distance is no smaller.", "Holes, whose edge lies at K: 0.56 mₑ in the ab plane and 500 along c, with a harmonic mean of 0.83. Their density-of-states mass, with all bands and valleys, is 1.35 mₑ. At the edge's own wavevector, the next band lies 0.14 eV lower. Among the states within 0.1 eV of the edge, that vertical distance falls to about 0.10 eV.", "Spin–orbit coupling may invert these bands, which would make these masses false.", "The remaining notes are on the crystal's structure and ground state.", "Another structure of this formula, one from the Materials Project in space group P-3m1, lies 18 meV per atom below the crystal.", "In r²SCAN+rVV10, a gap as narrow as this crystal's is often half the real one, or less."], "on_the_method": {"known_error": "Spin–orbit coupling takes much of this crystal's gap, so these masses can be far off, which our tests don't cover."}}, "run_times": {"this_property": ["r²SCAN+rVV10 single point with band energies, 5 runs (12 atoms, 144 k-points): from 15 s (bands at 27 k-points) to 1.7 min (bands at 320 k-points) on 16 vCPUs (Intel Xeon), summing to 4.3 min.", "BoltzTraP2, band interpolation and Boltzmann transport (12 atoms, 5 bands, 124 irreducible k-points): 3 s on 4 vCPUs (AMD EPYC).", "Together these used 69 vCPU-minutes."]}}